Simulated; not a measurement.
{"formula": "Sb2AsTe", "space_group": "R-3m", "property": "plasma frequency and Fermi velocity", "method": {"name": "r²SCAN+rVV10", "program": "The DFT code and BoltzTraP2 26.3.1", "known_error": "In our tests on 28 metals, its plasma frequencies missed the measured ones by 13% in the median and were mostly too high, most of all in the magnets Fe and FeSn, at 1.7 and 2.6 times the measured."}, "notes": ["BoltzTraP2 interpolated the bands from 1513 irreducible k-points. The sums over the Fermi surface are at 300 K, without spin–orbit coupling. The plasma frequency is Drude's, unscreened. All electrons are taken to have one mean free path λ, which isn't calculated. Correlations that make electrons heavier are left out."], "structure": {"cell": {"a": 4.245, "c": 21.021}, "sites": [["Sb", "6c", 0, 0, 0.2587], ["As", "3a", 0, 0, 0], ["Te", "3b", 0, 0, 0.5]], "relaxed_in": "r²SCAN+rVV10", "starting_structure": "a calculated one from the Alexandria database"}, "values": {"plasma_frequency_eV": 9.44, "rms_fermi_velocity_1e5_m_per_s": 12.4, "resistivity_times_mean_free_path_1e-16_ohm_m2": 7.22, "lowest_plasma_frequency_eV": 9.43, "highest_plasma_frequency_eV": 9.45, "resistivity_times_mean_free_path_along_best_axis_1e-16_ohm_m2": 7.19, "resistivity_times_mean_free_path_along_worst_axis_1e-16_ohm_m2": 7.23}, "ground_state": {"method": "r²SCAN+rVV10", "program": "dft", "energy_above_hull_meV_per_atom": 106, "magnetic_order": "none"}, "notes_on_the_results": {"notes": ["The plasma frequency is 9.43 eV in the ab plane and 9.45 along c, with a root mean square of 9.44. On their own k-mesh, these sums have 0.60 states per eV and atom at the Fermi level.", "The resistivity times λ is 7.23 × 10⁻¹⁶ Ω m² in the ab plane and 7.19 along c, with a harmonic mean of 7.22."]}, "run_times": {"this_property": ["r²SCAN+rVV10 single point with band energies, 2 runs (4 atoms, 500 k-points): 12 s (bands at 98 k-points) and 15 s (bands at 213 k-points) on 4 vCPUs (AMD EPYC).", "r²SCAN+rVV10 single point with band energies, 5 runs (4 atoms, 500 k-points): from 6 s (bands at 320 k-points) to 13 s (bands at 1,513 k-points) on 16 vCPUs (AMD EPYC), summing to 48 s.", "BoltzTraP2, band interpolation and Boltzmann transport, 4 runs (4 atoms, 4 bands): from 11 s (213 irreducible k-points) to 22 s (1,513 irreducible k-points) on 4 vCPUs (AMD EPYC), summing to 57 s.", "Together these used 18 vCPU-minutes."]}}